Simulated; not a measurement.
{"material": "amorphous SiO₂/largely crystalline HfO₂ with an oxide layer of 75% Lu and 25% Pm", "family": "dipole layers between amorphous silica and largely crystalline hafnia", "design": {"dopant": "Pm", "codopant": "Lu", "share": 75}, "added_cations_1e14_per_cm2": {"Lu": 5.44, "Pm": 1.81}, "method": "Learned potentials made this structure. NEP89 quenched the two films, and PET-MAD relaxed them, and then, with every mass set to 25 u, melted the middle of the stack at 5000 K, held it at 3200 K for 4.5 ps, cooled it to 1400 K in 9 ps and then to 100 K, and relaxed it. r²SCAN in our DFT code at 500 eV (PAW, Γ point, dipole correction) then relaxed it for up to 12 steps, towards 0.12 eV/Å. Atoms tagged 0 stayed where the potentials put them, and those tagged 2 moved as one body. The undoped stacks' and crystalline oxides' values were calculated beforehand in our DFT code, with the same PAW files. A threshold shift is the vacuum step of a blank, which is the same stack with a layer of HfO₂, less this stack's. The learned potential is poor for open 4f shells, so it melted La in place of Pm, and only the DFT relaxation tells the two apart. There Pm is trivalent, with its 4f electrons held in the core, so their levels are left out of the gap.", "check_against_measurements": "This method missed its check: for six elements, differences between mean shifts were 0.32 V off, where 0.25 was allowed and predicting no change gives 0.44. That supports a large change's direction, and not its size. The other quantities are unchecked. No measured shift was compared for Lu. No measured shift was compared for Pm.", "limits": "There is no silicon channel, gate metal or fixed charge, and the layer was put at the interface by hand. The potentials have no explicit long-range electrostatics. PET-MAD's energies favour large dipoles more than r²SCAN's do, so it probably exaggerates differences between layers. The slab's free faces can set its gap. The melt's height is fixed by an assumed volume for each oxide, which the added thickness mostly repeats.", "note": "This is one small glass. Its step scatters from glass to glass by 0.6 to 1.2 V, depending on the layer, so only the mean of many is a prediction. A state's shares are as our DFT code divides it among the atoms, and another division would give other shares.", "caution": "Some of these results are doubtful; see the notes after them.", "zero_of_the_shifts": "The blank only adds HfO₂ to HfO₂, which should shift nothing, yet its vacuum step lies 0.26 ± 0.05 V from that of the stack with no layer, for an unknown cause. So the zero of these shifts is unsure by about that much, and those from the blank were mostly more negative than the measured ones.", "threshold_shift_of_all_cells_V": {"mean": -0.288, "standard_error": 0.068, "cells": 128, "mean_from_the_stack_with_no_layer": -0.024}, "r2SCAN": {"vacuum_step_hafnia_less_silica_eV": -1.533, "slab_gap_eV": 4.141, "highest_filled_state_shares": {"O": 0.88, "Si": 0.02, "Hf": 0.0, "Lu": 0.1, "Pm": 0.0}, "lowest_empty_state_shares": {"O": 0.39, "Si": 0.0, "Hf": 0.6, "Lu": 0.0, "Pm": 0.0}, "threshold_shift_V": 0.242, "largest_force_left_eV_per_angstrom": 0.099, "dopants": {"Lu": {"effective_coordination_number": 4.77, "oxygen_bond_angstrom": 2.172, "share_of_its_oxygens_on_Si": 0.61, "share_of_its_oxygens_on_Hf": 0.48}, "Pm": {"effective_coordination_number": 6.68, "oxygen_bond_angstrom": 2.431, "share_of_its_oxygens_on_Si": 0.14, "share_of_its_oxygens_on_Hf": 0.79}}, "Si_O_Si_bridges": 40, "oxygens_on_one_Si": 16, "O_O_bonds": 0}, "structure_from_the_learned_potentials": {"cell_angstrom": [10.5, 10.5, 29.0], "elements": "O Si O Si O O O Si Si Si Si O O O O O O O Si O O O O O O O O Si Si O O O Si Si Si Si O O O O O Si O Si Si O O Si O O O Si Si Si O O Si O O O O O O O O O O Si Si O O Si O O O Hf Hf O O O O Hf Hf O O Hf O O O Hf Hf O Hf O O O O O O Hf Hf Hf O Hf Hf O O O O O O O O O Hf Hf Hf O O O O Hf Hf O O O Hf O O Hf O Hf Hf O Hf O O O O Hf O O O O O Lu O Pm Pm O O Lu O O O O Lu O Lu O Lu O O Lu", "tags": "00011100100010000111001100100010110000110000111000011111110011111011111012211122112222122111112111222211121111111112222122222211112121212212222211111111111111111111", "positions_angstrom": [[5.39, 8.342, 5.776], [2.246, 3.444, 5.86], [2.34, 6.485, 7.844], [3.756, 7.636, 10.997], [9.185, 5.186, 10.564], [3.854, 6.015, 11.154], [1.194, 2.421, 5.143], [0.856, 8.887, 6.359], [7.883, 4.402, 10.059], [4.861, 2.137, 6.475], [2.404, 6.354, 6.215], [0.125, 1.775, 7.468], [1.357, 5.144, 11.093], [1.341, 10.381, 5.921], [5.27, 7.155, 8.092], [6.27, 3.005, 6.487], [5.158, 4.375, 8.335], [1.171, 1.595, 9.669], [0.56, 5.481, 16.297], [4.148, 9.181, 15.056], [3.773, 2.955, 5.568], [7.704, 4.504, 8.37], [8.793, 6.848, 12.61], [10.273, 1.892, 11.872], [3.962, 6.274, 5.846], [1.108, 8.76, 7.956], [2.415, 7.946, 10.122], [6.443, 4.4, 7.34], [5.823, 9.786, 6.39], [7.312, 9.922, 5.801], [7.534, 8.506, 9.476], [1.628, 7.661, 5.62], [0.426, 0.754, 10.859], [6.784, 1.816, 10.914], [0.986, 2.712, 8.448], [5.941, 8.342, 8.948], [6.418, 5.698, 6.347], [5.719, 9.681, 8.019], [3.673, 8.278, 12.49], [6.923, 4.5, 16.33], [4.353, 1.982, 8.026], [0.433, 1.247, 5.964], [5.031, 0.62, 5.916], [8.786, 10.09, 6.354], [6.517, 5.846, 15.554], [4.955, 8.398, 10.211], [6.47, 7.51, 12.042], [1.553, 7.498, 8.858], [9.752, 8.802, 6.091], [9.444, 0.815, 5.502], [1.853, 4.984, 5.525], [9.954, 1.501, 13.412], [0.173, 5.228, 10.02], [2.91, 4.677, 11.304], [3.485, 1.173, 14.11], [0.65, 7.06, 16.077], [7.332, 6.172, 12.394], [5.424, 2.448, 10.314], [0.121, 3.906, 9.095], [8.699, 10.322, 7.969], [6.724, 5.756, 13.894], [6.905, 5.087, 11.209], [6.688, 1.517, 12.456], [0.244, 6.672, 9.29], [9.617, 10.169, 10.417], [2.088, 3.343, 7.459], [1.406, 10.377, 11.743], [8.279, 10.016, 9.454], [4.51, 3.131, 9.186], [7.948, 2.825, 10.38], [7.142, 0.393, 10.172], [5.295, 6.881, 6.49], [9.965, 4.479, 15.712], [7.775, 0.572, 23.853], [7.447, 9.322, 22.04], [4.72, 6.044, 19.739], [9.923, 2.388, 19.67], [6.16, 7.631, 20.203], [10.216, 0.577, 23.802], [4.918, 9.328, 21.844], [3.035, 2.612, 19.239], [7.275, 7.536, 18.07], [1.084, 4.072, 22.329], [2.524, 4.071, 23.855], [4.965, 7.576, 23.802], [8.921, 5.822, 23.429], [3.385, 5.237, 18.538], [7.775, 4.072, 23.857], [2.198, 2.322, 22.041], [2.169, 3.859, 17.977], [7.19, 4.203, 18.38], [1.54, 9.449, 15.229], [9.733, 2.495, 16.107], [0.882, 9.696, 18.017], [2.525, 0.571, 23.855], [0.627, 2.258, 17.894], [5.832, 4.135, 20.174], [0.93, 0.643, 20.165], [7.447, 2.323, 22.042], [3.669, 5.821, 23.43], [3.67, 9.32, 23.429], [6.334, 4.073, 22.33], [6.031, 0.953, 15.925], [10.105, 5.648, 19.735], [10.192, 9.453, 19.646], [2.197, 9.322, 22.04], [6.996, 9.259, 13.909], [3.622, 0.397, 19.916], [6.013, 9.136, 18.022], [9.369, 10.474, 13.429], [2.951, 2.099, 16.69], [6.128, 0.546, 20.172], [5.977, 5.93, 18.234], [2.009, 4.671, 15.988], [4.884, 2.177, 19.822], [1.084, 0.572, 22.329], [8.921, 2.322, 23.43], [10.216, 4.077, 23.799], [10.17, 2.329, 21.845], [3.529, 10.008, 17.553], [7.776, 7.572, 23.854], [1.085, 7.572, 22.327], [8.92, 9.322, 23.429], [2.525, 7.57, 23.853], [10.169, 9.331, 21.843], [10.168, 5.831, 21.844], [4.836, 9.308, 19.66], [8.51, 6.033, 18.629], [8.954, 0.632, 19.677], [2.212, 0.766, 18.49], [2.197, 5.821, 22.04], [4.152, 0.538, 15.883], [6.334, 7.572, 22.329], [6.006, 2.517, 18.24], [6.334, 0.571, 22.328], [8.622, 2.753, 17.761], [7.448, 5.821, 22.043], [10.216, 7.577, 23.8], [0.389, 7.538, 20.114], [3.67, 2.321, 23.431], [4.92, 2.328, 21.846], [4.965, 4.076, 23.802], [4.966, 0.574, 23.801], [4.918, 5.831, 21.845], [7.416, 7.123, 16.134], [7.318, 0.786, 14.274], [9.088, 0.527, 16.186], [3.114, 7.78, 16.71], [7.385, 0.579, 17.91], [0.586, 5.262, 17.948], [8.866, 8.828, 18.203], [10.284, 9.156, 16.218], [8.722, 3.969, 19.953], [8.824, 2.39, 14.227], [3.01, 3.975, 12.728], [0.689, 1.89, 14.461], [2.5, 3.021, 14.479], [3.23, 3.706, 9.999], [8.26, 8.822, 12.309], [3.669, 7.744, 19.239], [5.397, 7.904, 13.867], [4.978, 6.49, 15.557], [0.865, 4.012, 20.129], [2.51, 9.868, 13.438]]}, "structure_after_r2SCAN": {"cell_angstrom": [10.5, 10.5, 29.0], "elements": "O Si O Si O O O Si Si Si Si O O O O O O O Si O O O O O O O O Si Si O O O Si Si Si Si O O O O O Si O Si Si O O Si O O O Si Si Si O O Si O O O O O O O O O O Si Si O O Si O O O Hf Hf O O O O Hf Hf O O Hf O O O Hf Hf O Hf O O O O O O Hf Hf Hf O Hf Hf O O O O O O O O O Hf Hf Hf O O O O Hf Hf O O O Hf O O Hf O Hf Hf O Hf O O O O Hf O O O O O Lu O Pm Pm O O Lu O O O O Lu O Lu O Lu O O Lu", "tags": "00011100100010000111001100100010110000110000111000011111110011111011111012211122112222122111112111222211121111111112222122222211112121212212222211111111111111111111", "positions_angstrom": [[5.39, 8.342, 5.776], [2.246, 3.444, 5.86], [2.34, 6.485, 7.844], [3.76, 7.626, 10.967], [9.171, 5.175, 10.568], [3.866, 6.008, 11.074], [1.194, 2.421, 5.143], [0.856, 8.887, 6.359], [7.859, 4.415, 10.052], [4.861, 2.137, 6.475], [2.404, 6.354, 6.215], [0.125, 1.775, 7.468], [1.343, 5.162, 11.087], [1.341, 10.381, 5.921], [5.27, 7.155, 8.092], [6.27, 3.005, 6.487], [5.158, 4.375, 8.335], [1.158, 1.582, 9.655], [0.132, 5.609, 16.037], [4.05, 9.258, 14.962], [3.773, 2.955, 5.568], [7.704, 4.504, 8.37], [8.658, 6.728, 12.67], [10.277, 1.816, 11.849], [3.962, 6.274, 5.846], [1.108, 8.76, 7.956], [2.408, 7.944, 10.119], [6.443, 4.4, 7.34], [5.823, 9.786, 6.39], [7.312, 9.922, 5.801], [7.522, 8.508, 9.49], [1.628, 7.661, 5.62], [0.396, 0.704, 10.8], [6.729, 1.803, 10.848], [0.986, 2.712, 8.448], [5.941, 8.342, 8.948], [6.418, 5.698, 6.347], [5.719, 9.681, 8.019], [3.668, 8.255, 12.459], [6.5, 4.476, 16.148], [4.353, 1.982, 8.026], [0.433, 1.247, 5.964], [5.031, 0.62, 5.916], [8.786, 10.09, 6.354], [6.034, 5.791, 15.383], [4.937, 8.418, 10.19], [6.436, 7.583, 12.031], [1.553, 7.498, 8.858], [9.752, 8.802, 6.091], [9.444, 0.815, 5.502], [1.853, 4.984, 5.525], [9.896, 1.489, 13.379], [0.154, 5.231, 10.013], [2.901, 4.694, 11.252], [3.285, 1.206, 13.987], [0.284, 7.184, 15.796], [7.166, 6.158, 12.36], [5.37, 2.495, 10.331], [0.121, 3.906, 9.095], [8.699, 10.322, 7.969], [6.377, 5.698, 13.744], [6.822, 5.148, 11.103], [6.609, 1.328, 12.344], [0.233, 6.678, 9.287], [9.538, 10.17, 10.428], [2.088, 3.343, 7.459], [1.379, 10.258, 11.589], [8.23, 10.027, 9.433], [4.48, 3.145, 9.17], [7.907, 2.851, 10.439], [7.073, 0.468, 9.983], [5.295, 6.881, 6.49], [9.46, 4.656, 15.52], [7.372, 0.707, 23.563], [7.044, 9.457, 21.75], [4.336, 6.192, 19.444], [9.55, 2.522, 19.402], [5.764, 7.778, 19.895], [9.813, 0.712, 23.512], [4.515, 9.463, 21.554], [2.653, 2.772, 19.014], [6.88, 7.675, 17.785], [0.681, 4.207, 22.039], [2.121, 4.206, 23.565], [4.562, 7.711, 23.512], [8.518, 5.957, 23.139], [3.014, 5.41, 18.216], [7.372, 4.207, 23.568], [1.794, 2.457, 21.751], [1.77, 4.034, 17.785], [6.817, 4.305, 18.188], [1.435, 9.409, 15.065], [9.427, 2.669, 15.944], [0.512, 9.879, 17.692], [2.122, 0.706, 23.565], [0.288, 2.399, 17.615], [5.438, 4.265, 19.898], [0.564, 0.784, 19.875], [7.044, 2.458, 21.752], [3.266, 5.956, 23.14], [3.267, 9.455, 23.139], [5.931, 4.208, 22.04], [5.829, 1.087, 15.747], [9.702, 5.799, 19.453], [9.835, 9.585, 19.316], [1.794, 9.457, 21.75], [7.123, 9.229, 13.962], [3.238, 0.546, 19.672], [5.697, 9.33, 17.733], [9.483, 10.403, 13.536], [2.733, 2.192, 16.518], [5.75, 0.659, 19.889], [5.612, 6.04, 17.975], [1.538, 4.719, 15.754], [4.496, 2.299, 19.55], [0.68, 0.707, 22.04], [8.518, 2.457, 23.14], [9.813, 4.212, 23.509], [9.767, 2.464, 21.555], [3.202, 10.095, 17.371], [7.372, 7.707, 23.564], [0.682, 7.707, 22.037], [8.517, 9.457, 23.139], [2.122, 7.705, 23.563], [9.766, 9.466, 21.553], [9.765, 5.966, 21.554], [4.449, 9.462, 19.332], [8.117, 6.177, 18.352], [8.605, 0.755, 19.438], [1.864, 0.912, 18.22], [1.794, 5.955, 21.75], [3.969, 0.629, 15.762], [5.931, 7.707, 22.039], [5.677, 2.588, 18.014], [5.931, 0.706, 22.038], [8.284, 2.869, 17.601], [7.044, 5.956, 21.753], [9.813, 7.712, 23.51], [0.003, 7.681, 19.833], [3.267, 2.456, 23.141], [4.516, 2.463, 21.556], [4.562, 4.211, 23.512], [4.562, 0.708, 23.511], [4.515, 5.966, 21.555], [6.86, 7.167, 15.859], [7.212, 0.782, 14.23], [8.736, 0.705, 16.047], [2.745, 7.925, 16.426], [7.075, 0.711, 17.746], [0.188, 5.433, 17.692], [8.48, 8.965, 17.913], [9.999, 9.349, 15.805], [8.352, 4.124, 19.742], [8.672, 2.393, 13.991], [3.034, 4.005, 12.674], [0.517, 1.99, 14.482], [2.355, 3.094, 14.4], [3.175, 3.711, 9.948], [8.29, 8.733, 12.311], [3.305, 7.876, 18.895], [5.382, 7.984, 13.897], [4.505, 6.434, 15.332], [0.494, 4.156, 19.823], [2.467, 9.849, 13.298]]}, "notes_on_the_results": {"known_limit": "Where our DFT code holds a lanthanide's 4f shell in the core, it uses pslibrary's PAW files with an added f projector. That projector was set by agreement with VASP, so a repeat in VASP isn't wholly independent. "}, "run_times": ["melt and quench of 2 cells with the learned potential PET-MAD, 64 runs (164 atoms): 2,552 to 5,030 s each on 4 vCPUs (AMD EPYC, Intel Xeon).", "r²SCAN relaxation in our DFT code, 128 runs (164 atoms): 147 to 1,136 s each on 16 vCPUs (AMD EPYC, Intel Xeon).", "HSE06 single point in our DFT code, 4 runs (164 atoms): 464 to 1,301 s each on 16 vCPUs (AMD EPYC, Intel Xeon)."]}